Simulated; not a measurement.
{"formula": "La2Ni", "space_group": "C2/m", "property": "relaxed structure and formation energy", "method": {"name": "r²SCAN", "program": "dft", "known_error": "On alloys and other crystals with few anions or none in our tests, it missed measured formation enthalpies by 0.05 eV per atom and volumes by 1.5% on average. Its competing phases and elements may have used one too. Put on one zero, their energies agreed within 0.13 meV per atom in nine of ten, but about one magnetic run in fifty ended in another state."}, "notes": ["A learned potential took the relaxation's first steps, and DFT finished it. No distortion of lower symmetry was looked for, except any that an order of spins or orbitals brings, so the crystal may be unstable against one.", "The hull is built from a list of measured and predicted phases of these elements, in the same method. Most of those were relaxed by a learned potential and then loosely by DFT, which in a few left the potential's cell as it was.", "In our tests the cohesive energies of 22 transition metals missed by 0.4 eV per atom on average, and a compound carries its elements' errors in proportion.", "The states at the Fermi level are averaged over about 0.1 eV.", "A label such as La1 counts that element's sites, in the structure's order.", "The formation energy is relative to double hcp La and ferromagnetic fcc Ni.", "Our list of phases has no other structure of this formula, so none was compared."], "caution": "Some of these results are doubtful; see the notes after them.", "structure": {"cell": {"a": 12.914, "b": 3.843, "c": 8.581, "beta": 127.3}, "sites": [["La", "4i", 0.0855, 0, 0.3958], ["La", "4i", 0.3289, 0, 0.922], ["Ni", "4i", 0.3756, 0, 0.3135]], "relaxed_in": "r²SCAN", "before_relaxation": {"source": "a calculated one from the Alexandria database", "space_group": "C2/m", "cell": {"a": 12.756, "b": 3.874, "c": 8.548, "beta": 127.38}, "sites": [["La", "4i", 0.0868, 0, 0.3913], ["La", "4i", 0.3296, 0, 0.9228], ["Ni", "4i", 0.3749, 0, 0.3191]]}}, "values": {"formation_energy_eV_per_atom": -0.194, "energy_above_hull_meV_per_atom": 17, "cohesive_energy_eV_per_atom": 4.37, "band_gap_eV": 0.0, "states_at_fermi_level_per_eV_per_atom": 0.91, "unenhanced_sommerfeld_coefficient_mJ_per_K2_per_mol_of_atoms": 2.15, "density_g_per_cm3": 6.6, "volume_Å3_per_atom": 28.23, "magnetic_order": "ferromagnetic", "kind_of_order_is_decided_in_this_method": false, "net_moment_μB_per_formula_unit": 0.42, "dimensions_of_bonding": 3, "is_polar": false, "nearest_neighbours_Å": {"Ni–Ni": 2.85, "La–Ni": 2.88}, "neighbours": {"La1": "4 Ni (2 at 2.94 and 2 at 3.04 Å) and 10 La at 3.59 to 4.00 Å", "La2": "3 Ni (2 at 2.88 and 1 at 3.03 Å) and 10 La at 3.60 to 4.00 Å", "Ni": "1 Ni at 2.85 Å and 7 La at 2.88 to 3.04 Å"}, "lowest_mixture_of_other_formulas": [{"formula": "La7Ni3", "space_group": "P6_3mc", "share_of_atoms": 0.833, "formation_energy_eV_per_atom": -0.2, "structure_is_from": "the Materials Project"}, {"formula": "LaNi", "space_group": "Cmcm", "share_of_atoms": 0.167, "formation_energy_eV_per_atom": -0.264, "structure_is_from": "the Materials Project"}], "energy_above_that_mixture_meV_per_atom": 17}, "notes_on_the_results": {"notes": ["The relaxed crystal is itself among the listed phases, one from Alexandria.", "The magnetic order is undecided, since a rougher run with opposed spins, which are slight within the atomic spheres, ended near or below parallel spins and wasn't followed up. DFT often gives a metal weak moments that the real one lacks, so this one's may not be real."]}, "run_times": {"relaxation_and_ground_state": ["The learned potential PET-OMat, first guess at the structure, which DFT may not use (6 atoms): 12 s on 4 vCPUs (AMD EPYC).", "r²SCAN single point, 10 runs (6 atoms): from 5 s (192 k-points, light settings) to 81 s (192 k-points, spin-polarised, light settings) on 4 vCPUs, summing to 4.7 min.", "r²SCAN single point (6 atoms, 540 k-points, spin-polarised): 19 s on 16 vCPUs (AMD EPYC).", "r²SCAN relaxation (6 atoms, 240 k-points, spin-polarised, 7 steps): 25 s on 16 vCPUs (AMD EPYC).", "r²SCAN relaxation (6 atoms, 240 k-points, 6 steps): 40 s on 4 vCPUs (Intel Xeon 6975P-C).", "r²SCAN single point with band energies (6 atoms, 540 k-points, bands at 346 k-points, spin-polarised): 2.5 min on 4 vCPUs (Intel Xeon 6975P-C).", "Together these used 44 vCPU-minutes."]}}